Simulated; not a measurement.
{"formula": "RbCu2F4", "space_group": "C2/c", "property": "magnetic ground state among collinear orders", "method": {"name": "r²SCAN+U (U = 3 eV on Cu)", "program": "dft", "known_error": "It can choose the wrong order, or give one to a crystal that really has none, and on three antiferromagnets of divalent Cu in our tests, r²SCAN with a U made the strongest coupling 1.3 to 1.9 times the measured one. Its competing phases and elements may have used any of our builds. Put on one zero, their energies agreed within 0.13 meV per atom in nine of ten, but about one magnetic run in fifty ended in another state."}, "notes": ["The moments are spins alone, and a site's is that within a sphere whose radius is about 0.4 of its atom's shortest bond.", "A label such as Cu2 counts that element's sites, in the structure's order.", "In our tests on five chlorides and bromides, the gap in r²SCAN with a U was up to 1.5 eV too narrow. We have tested no fluoride, whose gap may be several eV too narrow.", "With a U, an order of the d orbitals can distort a crystal far more than it really does."], "caution": "Some of these results are doubtful; see the notes after them.", "values": {"magnetic_order": "antiferromagnetic", "kind_of_order_is_decided_in_this_method": false, "net_moment_μB_per_formula_unit": 0.0, "site_moments_μB": {"Cu2": [0.72, -0.72], "Cu1": [0.04, -0.04], "F2": [0.05, -0.05], "F1": [0.05, -0.05]}, "list_of_orders": [{"order": "parallel spins", "energy_meV_per_magnetic_atom": 0}, {"order": "spins opposed in half of the Cu–Cu pairs at 3.20 Å, 1/4 at 3.47 Å and half at 6.15 Å", "energy_meV_per_magnetic_atom": 13.7}, {"order": "spins opposed in 1/4 of the Cu–Cu pairs at 3.20 Å, 1/4 at 3.47 Å and half at 6.15 Å", "energy_meV_per_magnetic_atom": 19.7}, {"order": "spins opposed in all of the Cu–Cu pairs at 3.20 Å, half at 3.47 Å and all at 6.15 Å", "energy_meV_per_magnetic_atom": 25}]}, "structure": {"cell": {"a": 8.412, "b": 10.643, "c": 6.002, "beta": 128.3}, "sites": [["Rb", "4e", 0, 0.377, 0.25], ["Cu", "4a", 0, 0, 0], ["Cu", "4c", 0.25, 0.25, 0], ["F", "8f", 0.121, 0.1792, 0.6341], ["F", "8f", 0.2277, 0.4117, 0.8497]], "relaxed_in": "r²SCAN+U (U = 3 eV on Cu)", "starting_structure": "a calculated one from the Alexandria database"}, "ground_state": {"method": "r²SCAN+U", "program": "dft", "energy_above_hull_meV_per_atom": 110}, "notes_on_the_results": {"notes": ["By their coarse meshes of k-points, the list's energies can be several meV off.", "The crystal's relaxation began in space group I4_1/a with 14 atoms in the primitive cell, and didn't keep that symmetry.", "The lowest calculated mixture of competing phases rests on the fitted energy of Cu, with which that metal's compounds are usually off by 0.1 eV for each of its atoms, and seldom by over 0.3. Alloys and other metal-rich compounds of Cu are left out in r²SCAN+U, and one of them might lower the mixture.", "The magnetic order is undecided, since a start with parallel spins from this structure ends lower. The values are for the lowest order that the search found. Spins are opposed in half of the Cu2–Cu2 pairs at 3.32 Å.", "This is the lowest state, but for one that is told of below, found from nine collinear starts. The list's distances and energies, per magnetic atom, are from rougher runs with fewer k-points, on the structure relaxed from parallel spins. The order that ends lowest has half at 3.20 Å and half at 6.15 Å opposed. With the two compared states relaxed and with the full k-points, this state lies 69 meV per magnetic atom below parallel spins. The list leaves out further states, from +32 up. In the list, the states at 0, +13.7 and +19.7 are metals. The atoms that count as magnetic here are half of the Cu.", "This order ends lower than any in the list, after a relaxation that strains the crystal by up to 9.5% and shifts atoms by up to 0.18 Å.", "A start with parallel spins that is relaxed from this order's structure ends 0.3 meV per magnetic atom below it, whether or not its spins stayed parallel, which leaves the order in doubt. So the larger difference holds a change of structure, and isn't only a coupling of the spins.", "The electrons with a U may settle in several states, and this is the lowest that a search found in this cell. The orbitals with a U have less symmetry than the starting structure, and the atoms were free to follow."]}}